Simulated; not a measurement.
{"formula": "CaGa2Br8", "space_group": "C2/m", "property": "electric field gradients and quadrupole couplings", "method": {"name": "r²SCAN+rVV10", "program": "dft", "known_error": "In our tests on 74 crystals, 83 quadrupole couplings of various elements lay typically 10% from the measured ones, and within 25% four times in five, though small ones can be far off."}, "notes": ["The gradients are for atoms at rest. Vzz is the tensor's principal value of largest size. A coupling is the size of eQVzz/h, for the isotope's tabulated quadrupole moment Q (Stone, IAEA, INDC(NDS)-0833, 2021). A site's number counts its element's sites in the structure's order.", "The remaining notes are on the crystal's structure and ground state.", "The gap of a halide in r²SCAN+rVV10 is typically 25 to 35% too narrow, by our tests."], "caution": "The crystal's structure or ground state is in some doubt; see the notes after the results.", "values": {"sites": {"Ca": {"Vzz_1e21_V_per_m2": -0.97, "asymmetry": 0.41, "isotope": "43Ca", "quadrupole_coupling_size_MHz": 0.96, "highest_NQR_line_MHz": 0.202}, "Ga": {"Vzz_1e21_V_per_m2": -3.77, "asymmetry": 0.31, "isotope": "69Ga", "quadrupole_coupling_size_MHz": 15.6, "highest_NQR_line_MHz": 7.91}, "Br1": {"Vzz_1e21_V_per_m2": 37.3, "asymmetry": 0.23, "Vzz_axis": "along c (towards a neighbouring Ga)", "isotope": "79Br", "quadrupole_coupling_size_MHz": 278, "highest_NQR_line_MHz": 140}, "Br2": {"Vzz_1e21_V_per_m2": 45.7, "asymmetry": 0.02, "Vzz_axis": "towards a neighbouring Ga", "isotope": "79Br", "quadrupole_coupling_size_MHz": 341, "highest_NQR_line_MHz": 171}, "Br3": {"Vzz_1e21_V_per_m2": 34.8, "asymmetry": 0.4, "Vzz_axis": "towards a neighbouring Ga", "isotope": "79Br", "quadrupole_coupling_size_MHz": 260, "highest_NQR_line_MHz": 133}}}, "structure": {"cell": {"a": 13.713, "b": 8.114, "c": 6.52, "beta": 95.29}, "sites": [["Ca", "2a", 0, 0, 0], ["Ga", "4i", 0.1838, 0, 0.6309], ["Br", "4i", 0.1805, 0, 0.269], ["Br", "4i", 0.3445, 0, 0.762], ["Br", "8j", 0.0949, 0.2288, 0.7417]], "relaxed_in": "r²SCAN+rVV10", "starting_structure": "a calculated one from the Open Quantum Materials Database"}, "ground_state": {"method": "r²SCAN+rVV10", "program": "dft", "energy_above_hull_meV_per_atom": 6, "magnetic_order": "none"}, "notes_on_the_results": {"notes": ["By Löwdin's projections, Br1's p orbital along the axis of Vzz holds 1.56 electrons, and the two across it 1.89 each on average; Br2's p orbital along the axis of Vzz holds 1.52 electrons, and the two across it 1.91 each on average; Br3's p orbital along the axis of Vzz holds 1.57 electrons, and the two across it 1.87 each on average. These counts move charge from anions to cations, so they compare only between sites with like neighbours, and to about 0.03 electron. In our tests such counts followed large changes of a gradient, but not always those of about 10%.", "The remaining notes are on the crystal's structure and ground state.", "The crystal's relaxation moved far from the starting structure.", "The crystal lies 6 meV per atom above another structure of this formula, one built by analogy with a form of CuGa₂Cl₈, in space group P2_1/c."]}, "run_times": {"this_property": ["r²SCAN+rVV10 single point with electric field gradients (11 atoms, 120 k-points): 11 s on 16 vCPUs (Intel Xeon).", "r²SCAN+rVV10 single point (11 atoms, 120 k-points): 12 s on 16 vCPUs (Intel Xeon).", "Together these used 6.1 vCPU-minutes."]}}